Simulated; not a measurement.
{"formula": "Y3BiSe2", "space_group": "P-3m1", "property": "band gap", "method": {"name": "HSE06, without phonons or spin–orbit coupling, but for the values that name the coupling", "program": "dft", "known_error": "In our tests HSE06 closed several narrow gaps, of up to 0.3 eV, and an optical one of 0.75 eV. A zero can also be false where the real crystal has a lower symmetry."}, "notes": ["The calculation keeps the crystal's symmetry, so it could miss a gap that needs orbitals or charges to order, or atoms to pair."], "values": {"band_gap_eV": 0.0, "band_gap_with_spin_orbit_eV": 0.0}, "structure": {"cell": {"a": 4.205, "c": 10.174}, "sites": [["Y", "1a", 0, 0, 0], ["Y", "2d", "1/3", "2/3", 0.3136], ["Bi", "1b", 0, 0, 0.5], ["Se", "2d", "1/3", "2/3", 0.8429]], "relaxed_in": "r²SCAN+rVV10", "starting_structure": "a calculated one from the Open Quantum Materials Database"}, "ground_state": {"method": "r²SCAN+rVV10", "program": "dft", "energy_above_hull_meV_per_atom": 22, "band_gap_eV": 0.0, "band_gap_with_spin_orbit_eV": 0.0, "magnetic_order": "none"}, "notes_on_the_results": {"notes": ["When HSE06 is made self-consistent with spin–orbit coupling, there is still no gap."]}, "run_times": {"this_property": ["HSE06 single point with band energies (6 atoms, 144 k-points, bands at 5 k-points): 26 s on 16 vCPUs (AMD EPYC).", "r²SCAN+SOC single point with band energies (6 atoms, 243 k-points, with a search for the band edges over many further k-points): 11 s on 16 vCPUs (AMD EPYC).", "HSE06+SOC single point with band energies (6 atoms, 144 k-points, bands at 3 k-points): 3.4 min on 16 vCPUs (AMD EPYC).", "r²SCAN single point, 2 runs (6 atoms): 6 s (72 k-points) and 11 s (576 k-points) on 4 vCPUs (AMD EPYC).", "r²SCAN single point with band energies (6 atoms, 400 k-points, bands at 192 k-points): 15 s on 4 vCPUs (AMD EPYC).", "Together these used 66 vCPU-minutes."]}}